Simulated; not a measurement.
{"formula": "Ti3CO", "space_group": "C2/c", "property": "Bader charges", "method": {"name": "r²SCAN, with Bader's analysis of the density", "program": "our DFT code", "known_error": "In our tests on over 100 crystals, our DFT code's and VASP's mean charges of an element differed by 0.01 e in the median, and by about 0.3 e at most, in perchlorates, where our DFT code's match a calculation with all the electrons."}, "notes": ["Sites are numbered by element in the order of the structure's list, and are given only where an element's atoms differ by 0.05 e or more.", "A Bader charge is not an oxidation state: in a salt it's usually smaller, and in an alloy it also counts how the atoms share the space.", "Our own script averages the atoms' charges, and gives any maximum of the density on a bond between two like atoms of a non-metal or metalloid to those atoms.", "Electrons between the atoms, as in an electride, count as an atom's unless the density has a maximum there."], "structure": {"cell": {"a": 9.962, "b": 9.037, "c": 5.234, "beta": 97.92}, "sites": [["Ti", "8f", 0.1223, 0.2462, 0.1044], ["Ti", "8f", 0.1267, 0.421, 0.6485], ["Ti", "8f", 0.137, 0.0803, 0.6245], ["C", "8f", 0.2475, 0.4149, 0.009], ["O", "4e", 0, 0.0764, 0.25], ["O", "4e", 0, 0.7538, 0.25]], "relaxed_in": "r²SCAN", "starting_structure": "a calculated one from the Alexandria database"}, "values": {"mean_charges_e": {"Ti": 1.23, "C": -2.2, "O": -1.48}, "charges_of_unlike_sites_e": {"Ti1": 1.25, "Ti2": 0.98, "Ti3": 1.45}, "mean_basin_volumes_Å3": {"Ti": 11.5, "C": 13.1, "O": 10.6}}, "ground_state": {"method": "r²SCAN", "program": "our DFT code", "energy_above_hull_meV_per_atom": 70, "magnetic_order": "none"}, "run_times": {"this_property": ["Our DFT code, r²SCAN single point with Bader charges (20 atoms, 405 k-points): 47 s on 16 vCPUs (Intel Xeon)."]}}